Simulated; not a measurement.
{"formula": "NbNiPt6", "space_group": "Fmmm", "property": "relaxed structure and formation energy", "method": {"name": "r²SCAN", "program": "our DFT code", "known_error": "On magnetic metals in our tests, it missed measured formation enthalpies by 0.08 eV per atom and volumes by 2% on average. Its competing phases and elements may have used any of our builds. Put on one zero, their energies agreed within 0.13 meV per atom in nine of ten, but about one magnetic run in fifty ended in another state."}, "notes": ["A learned potential took the relaxation's first steps, and DFT finished it. No distortion of lower symmetry was looked for, except any that an order of spins or orbitals brings, so the crystal may be unstable against one.", "The values with spin–orbit coupling rest on a further run, with no atom moved and the spins started along c. All the others leave it out. In our tests on six compounds, our DFT code and VASP differed by 0.01 eV per atom on average in the coupling's effect on the formation energy.", "The hull is built from a list of measured and predicted phases of these elements, in the same method. Most of those were relaxed by a learned potential and then loosely by DFT, which in a few left the potential's cell as it was.", "In our tests the cohesive energies of 22 transition metals missed by 0.4 eV per atom on average, and a compound carries its elements' errors in proportion.", "The states at the Fermi level are averaged over about 0.1 eV.", "A label such as Pt1 counts that element's sites, in the structure's order.", "The formation energy is relative to bcc Nb, ferromagnetic fcc Ni and fcc Pt.", "Our list of phases has no other structure of this formula, so none was compared.", "r²SCAN can give a metal moments that are too large, or that the real one lacks, and can choose the wrong order."], "values": {"formation_energy_eV_per_atom": -0.37, "energy_above_hull_meV_per_atom": 67, "cohesive_energy_eV_per_atom": 6.02, "band_gap_eV": 0.0, "states_at_fermi_level_per_eV_per_atom": 0.72, "unenhanced_sommerfeld_coefficient_mJ_per_K2_per_mol_of_atoms": 1.71, "density_g_per_cm3": 18.3, "volume_Å3_per_atom": 14.99, "magnetic_order": "antiferromagnetic", "kind_of_order_is_decided_in_this_method": true, "net_moment_μB_per_formula_unit": 0.0, "formation_energy_with_spin_orbit_eV_per_atom": -0.355, "band_gap_with_spin_orbit_eV": 0.0, "states_at_fermi_level_with_spin_orbit_per_eV_per_atom": 0.73, "dimensions_of_bonding": 3, "is_polar": false, "nearest_neighbours_Å": {"Pt–Pt": 2.7, "Nb–Pt": 2.75, "Ni–Pt": 2.75}, "neighbours": {"Nb": "10 Pt (8 at 2.75 and 2 at 2.79 Å) and 2 Ni at 2.76 Å [cuboctahedron]", "Ni": "10 Pt (8 at 2.75 and 2 at 2.78 Å) and 2 Nb at 2.76 Å [cuboctahedron]", "Pt1": "10 Pt (2 at 2.76, 4 at 2.78 and 4 at 2.79 Å), 1 Ni at 2.78 Å and 1 Nb at 2.79 Å [cuboctahedron]", "Pt2": "8 Pt at 2.70 to 2.86 Å, 2 Nb at 2.75 Å and 2 Ni at 2.75 Å [cuboctahedron]"}, "lowest_mixture_of_other_formulas": [{"formula": "NbPt8", "space_group": "I4/mmm", "share_of_atoms": 0.45, "formation_energy_eV_per_atom": -0.415, "structure_is_by_analogy": true}, {"formula": "NbPt3", "space_group": "Pmmn", "share_of_atoms": 0.3, "formation_energy_eV_per_atom": -0.724, "structure_is_from": "the Materials Project"}, {"formula": "NiPt", "space_group": "P4/mmm", "share_of_atoms": 0.25, "formation_energy_eV_per_atom": -0.132, "structure_is_from": "the Materials Project"}], "energy_above_that_mixture_meV_per_atom": 67}, "structure": {"cell": {"a": 5.519, "b": 7.815, "c": 11.125}, "sites": [["Nb", "4a", 0, 0, 0], ["Ni", "4b", 0, 0, 0.5], ["Pt", "8i", 0, 0, 0.2505], ["Pt", "16j", 0.25, 0.25, 0.1215]], "relaxed_in": "r²SCAN", "before_relaxation": {"source": "a calculated one from the Alexandria database", "space_group": "Fmmm", "cell": {"a": 5.578, "b": 7.866, "c": 11.22}, "sites": [["Nb", "4a", 0, 0, 0], ["Ni", "4b", 0, 0, 0.5], ["Pt", "8i", 0, 0, 0.2516], ["Pt", "16j", 0.25, 0.25, 0.1216]]}}, "run_times": {"relaxation_and_ground_state": ["The learned potential PET-OMat, first guess at the structure, which DFT may not use (8 atoms): 7 s on 4 vCPUs (AMD EPYC).", "Our DFT code, r²SCAN single point, 6 runs (8 atoms): from 13 s (64 k-points, spin-polarised) to 24 s (384 k-points, spin-polarised, light settings) on 4 vCPUs (AMD EPYC), summing to 2.0 min.", "Our DFT code, r²SCAN single point, 10 runs (spin-polarised): from 12 s (16 atoms, 160 k-points, light settings) to 97 s (16 atoms, 512 k-points) on 16 vCPUs, summing to 6.3 min.", "Our DFT code, r²SCAN relaxation, 3 runs (spin-polarised): from 19 s (8 atoms, 360 k-points, 5 steps) to 58 s (16 atoms, 168 k-points, 4 steps) on 16 vCPUs (AMD EPYC), summing to 1.8 min.", "Our DFT code, r²SCAN single point with band energies (32 atoms, 256 k-points, bands at 108 k-points, spin-polarised): 2.3 min on 16 vCPUs (AMD EPYC).", "Our DFT code, r²SCAN single point with density of states (32 atoms, 45 k-points, 360-point k-mesh for the density of states, spin-polarised): 49 s on 16 vCPUs (AMD EPYC).", "Our DFT code, r²SCAN+SOC single point with density of states (32 atoms, 45 k-points, 360-point k-mesh for the density of states): 4.2 min on 16 vCPUs (AMD EPYC).", "Together these used 4.2 vCPU-hours."]}}